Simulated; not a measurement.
{"formula": "Rb2(NH3)2C2", "space_group": "C2/m", "property": "band gap", "method": {"name": "HSE06, without phonons or spin–orbit coupling, but for the values that name the coupling", "program": "dft", "known_error": "In our tests on crystals other than halides to which it gave 4 to 6 eV, HSE06 missed 14 measured band gaps by 0.4 eV on average, nearly always too narrow, and 28 edges of absorption by as much, either way."}, "notes": ["Coordinates of k are in the reciprocal axes of the conventional cell."], "structure": {"cell": {"a": 10.759, "b": 4.92, "c": 11.516, "beta": 99.59}, "sites": [["Rb", "4i", 0.0801, 0, 0.3386], ["Rb", "4i", 0.3107, 0, 0.8998], ["C", "4i", 0.0076, 0, 0.947], ["C", "4i", 0.4507, 0, 0.4621], ["N", "4i", 0.2351, 0, 0.6258], ["N", "4i", 0.3749, 0, 0.1761], ["H", "4i", 0.2993, 0, 0.5688], ["H", "4i", 0.3919, 0, 0.2666], ["H", "8j", 0.0808, 0.3329, 0.8521], ["H", "8j", 0.1786, 0.1674, 0.6033]], "relaxed_in": "r²SCAN", "starting_structure": "a calculated one from the Materials Cloud three-dimensional crystals database, as copied in the data set Massive Atomic Diversity"}, "values": {"band_gap_eV": 5.21, "gap_type": "direct", "valence_top_at": "zone-boundary point k = (0.5, 0.5, −0.5)", "conduction_bottom_at": "zone-boundary point k = (0.5, 0.5, −0.5)", "least_direct_gap_eV": 5.21, "band_gap_with_spin_orbit_eV": 5.21}, "ground_state": {"method": "r²SCAN", "program": "dft", "energy_above_hull_meV_per_atom": 188, "band_gap_eV": 4.26, "magnetic_order": "none"}, "notes_on_the_results": {"notes": ["The valence bands are as high at the zone-boundary point k = (0.5, 0.5, 0), to within 0.01 eV.", "Spin–orbit coupling doesn't change the gap in r²SCAN on this structure, and so is taken not to change HSE06's."]}, "run_times": {"this_property": ["HSE06 single point with band energies (24 atoms, 24 k-points, bands at 3 k-points): 19 s on 16 vCPUs (AMD EPYC).", "r²SCAN+SOC single point with band energies (24 atoms, 36 k-points, with a search for the band edges over many further k-points): 18 s on 16 vCPUs (AMD EPYC).", "Together these used 9.9 vCPU-minutes.", "Of these, the runs added for a study of the band edges with spin–orbit coupling (methods run: r²SCAN+SOC) used 4.8 vCPU-minutes.", "A calculation may also rest on runs that weren't added for it."]}}